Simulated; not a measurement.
{"formula": "C24H36N2O4S2", "space_group": "P-1", "property": "spin–orbit splittings at the band edges", "method": {"name": "r²SCAN with spin–orbit coupling", "program": "dft", "known_error": "In our tests on 11 semiconductors with no atom heavier than tellurium, r²SCAN's split-off energies were typically 5% under the measured ones (in Carrier and Wei, arXiv:cond-mat/0403409), while its gaps are usually too narrow, and its spin splittings have had only one test against measurement (Sakano et al., arXiv:1205.3005)."}, "notes": ["The bands, and so the gap, were made self-consistent with spin–orbit coupling, with no atom moved.", "The crystal has an inversion, which with time reversal keeps every level twofold, so no band's spins are split.", "Coordinates of k are in the reciprocal axes of the conventional cell.", "The remaining notes are on the crystal's structure and ground state.", "In a crystal of molecules, the gap in r²SCAN+rVV10 was typically 35 to 45% narrower than by G₀W₀ in our tests."], "caution": "The crystal's structure or ground state is in some doubt; see the notes after the results.", "structure": {"cell": {"a": 5.056, "b": 9.71, "c": 12.455, "alpha": 96.56, "beta": 99.38, "gamma": 97.5}, "sites": [["C", "2i", -0.0724, 0.219, 0.031], ["C", "2i", -0.0011, 0.1594, 0.1265], ["C", "2i", 0.1171, 0.1842, 0.5414], ["C", "2i", 0.0955, 0.3371, 0.0132], ["C", "2i", 0.3254, 0.8421, 0.0497], ["C", "2i", 0.23, 0.2159, 0.2031], ["C", "2i", 0.3248, 0.3961, 0.0899], ["C", "2i", 0.4135, 0.2035, 0.5965], ["C", "2i", 0.4108, 0.4925, 0.4432], ["C", "2i", 0.3921, 0.3351, 0.1844], ["C", "2i", 0.4768, 0.075, 0.6501], ["C", "2i", 0.4859, 0.3332, 0.6838], ["H", "2i", -0.0133, 0.1509, 0.5985], ["H", "2i", 0.1307, 0.9321, 0.8585], ["H", "2i", 0.0747, 0.1042, 0.4693], ["H", "2i", 0.0583, 0.2805, 0.5148], ["H", "2i", 0.0449, 0.3848, 0.9392], ["H", "2i", 0.3707, 0.7733, 0.1112], ["H", "2i", 0.3056, 0.9441, 0.0924], ["H", "2i", 0.2488, 0.5562, 0.4461], ["H", "2i", 0.2849, 0.169, 0.2768], ["H", "2i", 0.2993, 0.6544, 0.2779], ["H", "2i", 0.3131, 0.384, 0.4178], ["H", "2i", 0.3139, 0.9109, 0.3058], ["H", "2i", 0.4988, 0.8582, 0.0079], ["H", "2i", 0.3436, 0.0541, 0.7093], ["H", "2i", 0.3616, 0.3199, 0.7469], ["H", "2i", 0.4438, 0.9812, 0.5892], ["H", "2i", 0.4527, 0.4892, 0.0772], ["H", "2i", 0.5415, 0.2179, 0.5342], ["O", "2i", 0.1309, 0.5134, 0.771], ["O", "2i", 0.2527, 0.6865, 0.646], ["N", "2i", 0.4295, 0.4613, 0.638], ["S", "2i", 0.3263, 0.5837, 0.7155]], "relaxed_in": "r²SCAN+rVV10", "starting_structure": "a measured one from the Crystallography Open Database"}, "values": {"r²SCAN_gap_without_the_coupling_eV": 3.87, "r²SCAN_gap_with_the_coupling_eV": 3.87, "valence_top_at": "near k = (0.5, 0.17, −0.33)", "conduction_bottom_at": "Γ", "valence_spin_splitting_meV": 0, "valence_spin_splitting_coefficient_α_eV_Å": 0, "conduction_spin_splitting_meV": 0, "conduction_spin_splitting_coefficient_α_eV_Å": 0}, "ground_state": {"method": "r²SCAN+rVV10", "program": "dft", "energy_above_hull_meV_per_atom": 152, "magnetic_order": "none"}, "notes_on_the_results": {"notes": ["Without the coupling, neither edge is a threefold level that lies clear of the other bands, so no split-off energy is given.", "The remaining notes are on the crystal's structure and ground state.", "The crystal's relaxation moved far from the starting structure.", "Its volume ends 10% smaller than in the measured structure from which it began. The calculation leaves out thermal and zero-point expansion."]}, "run_times": {"this_property": ["r²SCAN single point, 2 runs (68 atoms): 7 s (20 k-points) and 20 s (80 k-points) on 16 vCPUs (AMD EPYC).", "r²SCAN single point with band energies, 2 runs (68 atoms, 20 k-points): 23 s (bands at 38 k-points) and 25 s (bands at 80 k-points) on 16 vCPUs (AMD EPYC).", "r²SCAN+SOC single point with band energies (68 atoms, 20 k-points, with a search for the band edges over many further k-points): 31 s on 16 vCPUs (AMD EPYC).", "Together these used 28 vCPU-minutes."]}}